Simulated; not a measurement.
{"property": "XPS core-level shifts at a defect", "host": "β-Ga₂O₃", "formula": "Ga2O3", "space_group": "C2/m", "defect": "Be on a site of Ga next to a vacancy of O", "symbol": "Be_Ga–v_O(-1)", "charge": -1, "series": ["Core-level shifts of Be in β-Ga₂O₃", "Core-level shifts of the host's atoms around a guest on a site of Ga next to a vacancy of O in β-Ga₂O₃"], "method": "Every value is calculated by DFT, and not measured, in the plane-wave PAW program VASP 6.6.1. The cell has 170 sites, on a lattice from r²SCAN in our DFT code, with one mean-value k-point, a cutoff of 410 eV, a finer grid for the density than usual and the PAW files Be_GW, Ga_d_GW and O. The start is the lowest state of this charge in an earlier search of many sites, shapes and spins, in r²SCAN and HSE06. Its relaxation is in the meta-GGA r²SCAN, as a closed shell. That state's bonds, charges and core levels are used to choose at most three atoms, within 5.5 Å of the defect. On that structure, r²SCAN, the screened hybrid HSE06 and the GGA PBEsol give each one's binding energy as the difference of two total energies (ΔSCF), without and with a whole core hole. Its electron leaves the cell, the valence electrons relax, and the atoms and the other core electrons are held. The hole has no spin, and there is no spin–orbit coupling. Such an energy holds a constant of the PAW file, so only its shift is given, from a reference in the same supercell. Our own code aligns each cell with the perfect one by its far atoms' core levels, and takes out the potential of a charged defect's images, as Kumagai and Oba's point charges (Phys. Rev. B 89, 195205) in the crystal's calculated static permittivity. Bader charges are from critic2, with the smooth valence density summed in the whole density's basins, so they can differ from all-electron ones. The warm-ups start from neutral atoms' density, which in a charged cell draws a harmless warning from VASP's mixer (BRMIX).", "definitions": "A positive shift is to a higher binding energy. It's that between two peaks of one sample, with one Fermi level, in the limit of few defects. A defect that moves the Fermi level also moves all the peaks together, which isn't counted. A charged defect's own potential is counted, with no screening by free carriers or by a nearby defect of the other sign. The initial-state part is from the Kohn–Sham core level in the ground state, and the screening part is the rest, which is negative where the electrons screen the hole better than at the reference. The final state is the one that an SCF with a closed shell reached, and there are no satellites, widths or intensities. Few atoms lie beside a dilute defect, so a shift doesn't show that its peak could be seen. A small v is a vacancy.", "lab_check": "This method missed its lab check, whose mark was a mean miss of 25%. On 36 shifts of a host's atom with one or two known bonds changed, r²SCAN's mean miss was 0.63 eV, or 56% of the measured shifts' mean size (59% in HSE06 and 52% in PBEsol). Of the 34 that were measured at 0.3 eV or more, it gave 33 the right sign and 1 almost no shift, but it gave the smaller shift of Si–H in silicon the wrong sign. All are lines of O, C, Si, Ge or As, so no metal's line was checked, and none was measured at a lone defect in a bulk crystal. They are of the same bond at a surface, at an interface or in a film, where its strain, screening and charge differ. Our shift was too large in 13 of the 14 where our defect was charged (mostly O–H), and too small in 15 of the 22 where it was neutral. On 6 shifts between two forms of a guest, mostly in heavily doped or implanted samples, r²SCAN's mean miss was 2.55 eV (89%), with every sign right. Most of that miss is from two shifts in SiO₂ between forms of opposite charge, which it made about 2.5 times too large.", "known_error": "In our tests in r²SCAN, a cell about twice as large moved 35 shifts at 16 charged defects by a mean 0.02 eV (1.5% of their mean size) and at most 0.08, and 12 shifts at 6 neutral ones by a mean 0.04 eV (6%) and at most 0.15, at a deep defect in silicon. A cutoff of 600 eV with harder PAW files for the light elements moved 20 shifts by a mean 0.01 eV (0.7%). Like atoms' core levels in the perfect cells differ by up to 0.04 eV, and mostly by under 0.01, so a shift of under 0.1 eV means little. Searching 61 defects again, with three times the random moves, found a lower state at 7 of their 183 stable charges (4%).", "notes": ["Any electrons in the empty site are counted in its neighbours' Bader charges, and can be shared out unevenly among like atoms, so only their sum is reliable.", "For Be 1s, r²SCAN's initial-state shifts are rough, and so are its screening parts. The whole shifts aren't affected."], "lines": [{"line": "Be 1s", "atom": "Be1", "which": "the defect's own Be", "neighbours_in_r²SCAN": "3 O at 1.58 to 1.61 Å", "Bader_charge_in_r²SCAN_e": 1.73, "against": "the line of Be_Ga(-1) in the same crystal", "shift_eV": {"r²SCAN": 0.61, "HSE06": 0.65, "PBEsol": 0.58}, "agreement_between_methods": "The three methods agree on the sign. They span 0.07 eV, or 11% of their mean size.", "parts_in_r²SCAN_eV": {"initial_state": 0.43, "screening": 0.18}, "alignment_and_images_included_in_r²SCAN_eV": -0.02, "reference_sites_in_r²SCAN": [{"neighbours": "4 O at 1.65 to 1.83 Å", "Bader_charge_e": 1.74}], "shift_in_r²SCAN_in_a_cell_of_340_sites_eV": 0.63}, {"line": "O 1s", "atom": "O6", "which": "the O whose bonds the defect changes most, or one of several such, which is on or near a site of its own, 1.6 Å from the nearest part of the defect", "neighbours_in_r²SCAN": "1 Be at 1.61 Å and 3 Ga at 1.88 to 2.14 Å", "Bader_charge_in_r²SCAN_e": -1.44, "against": "the line of O on the same kind of site in the perfect crystal", "shift_eV": {"r²SCAN": -0.18, "HSE06": -0.19, "PBEsol": -0.21}, "shift_from_the_mean_line_of_all_its_sites_eV": {"r²SCAN": -0.08, "HSE06": -0.09, "PBEsol": -0.1}, "agreement_between_methods": "The three methods agree on the sign. They span 0.03 eV, or 16% of their mean size.", "parts_in_r²SCAN_eV": {"initial_state": -0.4, "screening": 0.22}, "alignment_and_images_included_in_r²SCAN_eV": -0.37, "reference_sites_in_r²SCAN": [{"is_this_atom's": true, "share": 0.33, "neighbours": "4 Ga at 1.87 to 2.08 Å", "Bader_charge_e": -1.31, "shift_from_the_mean_eV": 0.1}, {"share": 0.33, "neighbours": "3 Ga at 1.84 to 1.94 Å", "Bader_charge_e": -1.3, "shift_from_the_mean_eV": 0.12}, {"share": 0.33, "neighbours": "3 Ga at 1.84 to 1.94 Å", "Bader_charge_e": -1.3, "shift_from_the_mean_eV": -0.22}], "shift_in_r²SCAN_in_a_cell_of_340_sites_eV": -0.15}, {"line": "Ga 2p", "atom": "Ga2", "which": "the Ga whose bonds the defect changes most, or one of several such, which is on or near a site of its own, 1.6 Å from the nearest part of the defect", "neighbours_in_r²SCAN": "3 O at 1.90 to 1.95 Å and 1 Ga at 2.43 Å", "Bader_charge_in_r²SCAN_e": 1.31, "against": "the line of Ga on the same kind of site in the perfect crystal", "shift_eV": {"r²SCAN": -0.78, "HSE06": -0.82, "PBEsol": -0.73}, "shift_from_the_mean_line_of_all_its_sites_eV": {"r²SCAN": -0.74, "HSE06": -0.77, "PBEsol": -0.66}, "agreement_between_methods": "The three methods agree on the sign. They span 0.09 eV, or 12% of their mean size.", "parts_in_r²SCAN_eV": {"initial_state": -0.37, "screening": -0.41}, "alignment_and_images_included_in_r²SCAN_eV": -0.37, "reference_sites_in_r²SCAN": [{"is_this_atom's": true, "share": 0.5, "neighbours": "4 O at 1.84 to 1.87 Å", "Bader_charge_e": 1.91, "shift_from_the_mean_eV": 0.04}, {"share": 0.5, "neighbours": "6 O at 1.94 to 2.08 Å", "Bader_charge_e": 2.0, "shift_from_the_mean_eV": -0.04}], "shift_in_r²SCAN_in_a_cell_of_340_sites_eV": -0.79}], "structure_in_r²SCAN": {"shape": "One Be lies 0.81 Å from a 6-fold site of Ga, with 3 O at 1.58 to 1.61 Å. A 3-fold site of O is empty, 2.57 Å from the Be. Of the host's other atoms, these have drawn together: Ga–Ga from 3.04 to 2.43 Å. The empty site of O is of kind 2 of 3, which has 3 Ga at 1.84 to 1.94 Å in the perfect crystal. The site of Ga that holds Be is of kind 2 of 2, which has 6 O at 1.94 to 2.07 Å in the perfect crystal.", "largest_force_eV_per_Å": 0.02, "triplet_above_the_closed_shell_at_this_structure_and_k_point_eV": 3.12, "nearest_and_most_shifted_atoms": {"columns": "atom, x, y and z (Å from the defect's middle), Bader charge (e), and initial-state shift (eV; Be 1s, Ga 2p and O 1s) from its own site in the perfect crystal, or for one of the defect's own atoms from its reference", "rows": ["Be1 1.285 0.000 -0.067 +1.73 +0.43", "Ga2 -2.209 1.216 -0.208 +1.31 -0.37", "Ga3 -2.212 -1.218 -0.209 +1.32 -0.37", "O4 0.981 1.382 -0.761 -1.44 -0.31", "O5 0.983 -1.384 -0.761 -1.44 -0.30", "O6 2.508 0.000 0.972 -1.44 -0.40", "O7 0.482 1.627 1.863 -1.30 -0.99", "O8 0.481 -1.624 1.867 -1.30 -0.99", "Ga9 3.958 -0.004 -0.220 +1.89 -0.17", "O10 -1.856 -0.007 2.734 -1.31 -0.24", "O11 3.408 -0.001 -1.982 -1.31 -0.18", "O12 -1.300 -2.864 0.052 -1.29 -0.39", "O13 -1.300 2.865 0.053 -1.29 -0.39", "O14 -2.759 1.507 -1.999 -1.30 -0.59", "O15 -2.758 -1.512 -2.003 -1.30 -0.59", "O16 -3.622 -1.526 1.098 -1.31 -0.58", "O17 -3.628 1.528 1.090 -1.31 -0.57", "Ga18 -0.876 1.523 3.079 +1.91 -0.47", "Ga19 -0.872 -1.534 3.091 +1.91 -0.47"]}, "references": {"Be_Ga(-1)": "One Be lies on a 4-fold site of Ga, with 4 O at 1.65 to 1.83 Å. The site of Ga that holds Be is of kind 1 of 2, which has 4 O at 1.84 to 1.87 Å in the perfect crystal."}, "primitive_cell_Å": ["0.0000 3.0398 0.0000", "-1.3888 0.0000 5.6410", "6.1283 -1.5199 0.0022"], "supercell_matrix": [[-2, -2, -1], [-4, 1, 0], [1, -1, -2]], "nearest_image_Å": 12.6}, "run_times": ["r²SCAN relaxation in VASP, with core levels and a triplet's single point, 2 runs (169 to 170 atoms): 1,626 to 2,026 s each on 16 vCPUs (AMD EPYC, Intel Xeon).", "r²SCAN relaxation of the perfect cell in VASP, with core levels (170 atoms): 1,010 s on 16 vCPUs (AMD EPYC).", "r²SCAN single point in VASP, and its Bader charges in critic2, 3 runs (169 to 170 atoms): 508 to 708 s each on 16 vCPUs (AMD EPYC, Intel Xeon).", "r²SCAN single points without a core hole and with each, in VASP, from a semilocal warm-up, 4 runs (169 to 170 atoms): 1,304 to 2,180 s each on 16 vCPUs (AMD EPYC, Intel Xeon).", "HSE06 single point without a core hole, in VASP, from a semilocal warm-up, 3 runs (169 to 170 atoms): 2,408 to 3,469 s each on 16 vCPUs (AMD EPYC).", "HSE06 single point with a core hole, in VASP, from a semilocal warm-up, 9 runs (169 to 170 atoms): 2,048 to 3,815 s each on 16 vCPUs (AMD EPYC, Intel Xeon).", "PBEsol single points without a core hole and with each, in VASP, from a semilocal warm-up, 4 runs (169 to 170 atoms): 457 to 1,343 s each on 16 vCPUs (AMD EPYC).", "PBEsol single point without a core hole, in VASP, from a semilocal warm-up (170 atoms): 371 s on 16 vCPUs (AMD EPYC).", "r²SCAN relaxation in VASP, with core levels and a triplet's single point, 2 runs (339 to 340 atoms): 7,390 to 8,703 s each on 32 vCPUs (AMD EPYC, Intel Xeon).", "r²SCAN relaxation of the perfect cell in VASP, with core levels (340 atoms): 2,040 s on 32 vCPUs (AMD EPYC).", "r²SCAN single points without a core hole and with each, in VASP, from a semilocal warm-up, 4 runs (339 to 340 atoms): 2,279 to 6,456 s each on 32 vCPUs (AMD EPYC, Intel Xeon)."]}